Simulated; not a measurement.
{"formula": "Ba3CaO4", "space_group": "Amm2", "property": "infrared spectrum", "method": {"name": "r²SCAN, from the harmonic vibrations at Γ and the Born charges", "program": "dft", "known_error": "In our tests of r²SCAN on 200 measured infrared and Raman lines of 41 crystals, half of the frequencies were within 1.6% and nine in ten within 7%, soft ones worst, but no intensity was compared with a measurement."}, "notes": ["By symmetry, the optical modes are 2A2, seen in Raman spectra alone; and 7A1 + 5B1 + 7B2, seen in both Raman and infrared spectra.", "Only a few kinds of bond are examined in naming a mode's motion, so it may also stretch others.", "The lines are at their harmonic, transverse frequencies, and a negative one is imaginary. Stability away from Γ wasn't calculated. Intensities are areas, averaged over directions and for a mole of the formula as it's written. A relative one has the largest as 100, and is null where symmetry forbids the line. Brackets give the direction of the field that is absorbed. Only the main shares of the kinetic energy are given.", "The remaining notes are on the crystal's structure and ground state.", "The gap in r²SCAN is typically 20 to 30% too narrow, by our tests."], "caution": "Some of these results are doubtful; see the notes after them.", "structure": {"cell": {"a": 5.317, "b": 7.775, "c": 7.768}, "sites": [["Ba", "2a", 0, 0, 0], ["Ba", "4e", 0.5, 0.2499, 0.246], ["Ca", "2a", 0, 0, 0.4725], ["O", "2b", 0.5, 0, 0.5049], ["O", "2b", 0.5, 0, 0.9955], ["O", "4d", 0, 0.2205, 0.2879]], "relaxed_in": "r²SCAN", "starting_structure": "a calculated one from the Open Quantum Materials Database"}, "values": {"infrared_active_lines": 19, "strongest_line_cm-1": null, "as_calculated_for_the_unstable_structure": {"strongest_line_cm-1": 142, "its_intensity_km_per_mol": 1050, "total_intensity_km_per_mol": 5686, "highest_polar_longitudinal_frequency_cm-1": 458, "lines": [{"frequency_cm-1": -156, "symmetry": "B1 (∥ a)", "relative_intensity": 46, "raman_active": true, "kinetic_energy": "O 67%, Ca 33%", "motion": "stretches Ca–O"}, {"frequency_cm-1": 79, "symmetry": "B2 (∥ b)", "relative_intensity": 0, "raman_active": true, "kinetic_energy": "Ba 95%"}, {"frequency_cm-1": 81, "symmetry": "A1 (∥ c)", "relative_intensity": 1, "raman_active": true, "kinetic_energy": "Ba 95%"}, {"frequency_cm-1": 84, "symmetry": "A2", "relative_intensity": null, "raman_active": true, "kinetic_energy": "Ba 94%"}, {"frequency_cm-1": 101, "symmetry": "A1 (∥ c)", "relative_intensity": 0, "raman_active": true, "kinetic_energy": "Ba 65%, O 20%"}, {"frequency_cm-1": 102, "symmetry": "B2 (∥ b)", "relative_intensity": 1, "raman_active": true, "kinetic_energy": "Ba 67%, O 18%"}, {"frequency_cm-1": 103, "symmetry": "B1 (∥ a)", "relative_intensity": 0, "raman_active": true, "kinetic_energy": "Ba 70%, O 16%"}, {"frequency_cm-1": 138, "symmetry": "A1 (∥ c)", "relative_intensity": 88, "raman_active": true, "kinetic_energy": "O 86%"}, {"frequency_cm-1": 142, "symmetry": "B2 (∥ b)", "relative_intensity": 100, "raman_active": true, "kinetic_energy": "O 84%"}, {"frequency_cm-1": 158, "symmetry": "B2 (∥ b)", "relative_intensity": 0, "raman_active": true, "kinetic_energy": "O 53%, Ba 35%"}, {"frequency_cm-1": 159, "symmetry": "A1 (∥ c)", "relative_intensity": 16, "raman_active": true, "kinetic_energy": "Ba 42%, O 42%, Ca 16%"}, {"frequency_cm-1": 180, "symmetry": "B1 (∥ a)", "relative_intensity": 34, "raman_active": true, "kinetic_energy": "Ba 38%, O 32%, Ca 31%"}, {"frequency_cm-1": 183, "symmetry": "B2 (∥ b)", "relative_intensity": 4, "raman_active": true, "kinetic_energy": "O 88%"}, {"frequency_cm-1": 195, "symmetry": "A1 (∥ c)", "relative_intensity": 0, "raman_active": true, "kinetic_energy": "O 97%"}, {"frequency_cm-1": 199, "symmetry": "B1 (∥ a)", "relative_intensity": 67, "raman_active": true, "kinetic_energy": "O 87%"}, {"frequency_cm-1": 234, "symmetry": "A2", "relative_intensity": null, "raman_active": true, "kinetic_energy": "O 94%"}, {"frequency_cm-1": 261, "symmetry": "A1 (∥ c)", "relative_intensity": 46, "raman_active": true, "kinetic_energy": "O 50%, Ca 48%"}, {"frequency_cm-1": 264, "symmetry": "B2 (∥ b)", "relative_intensity": 40, "raman_active": true, "kinetic_energy": "O 61%, Ca 36%"}, {"frequency_cm-1": 276, "symmetry": "B1 (∥ a)", "relative_intensity": 42, "raman_active": true, "kinetic_energy": "O 85%"}, {"frequency_cm-1": 293, "symmetry": "B2 (∥ b)", "relative_intensity": 39, "raman_active": true, "kinetic_energy": "O 78%, Ca 22%", "motion": "stretches Ca–O"}, {"frequency_cm-1": 334, "symmetry": "A1 (∥ c)", "relative_intensity": 15, "raman_active": true, "kinetic_energy": "O 88%", "motion": "stretches Ca–O"}]}}, "ground_state": {"method": "r²SCAN", "program": "dft", "energy_above_hull_meV_per_atom": 103, "magnetic_order": "none"}, "notes_on_the_results": {"notes": ["The second strongest line, at 138 cm⁻¹, is 88% as strong as the strongest, so a small error could make them change places. No line or strength counts as a value, since the structure is unstable.", "The Born charges, as means over directions and each element's atoms, are 2.66 for Ba, 2.27 for Ca and −2.56 for O.", "An imaginary frequency means that in r²SCAN the crystal would distort along that vibration. Moving the atoms along the vibration at 156i cm⁻¹ would lower the space group to Cm."]}, "run_times": {"this_property": ["r²SCAN DFPT Γ-point phonons, permittivity and Born charges with their ground state (8 atoms, 96 k-points, further k-points of its own for the field's response): 20 s on 16 vCPUs (AMD EPYC)."]}}